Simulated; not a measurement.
{"formula": "TmPtSb", "space_group": "F-43m", "property": "point defect", "of": {"defect": "Se on Sb's site"}, "method": {"name": "DD-RSH-CAM supercell at one k-point, with the atoms held where r²SCAN left them after a search in PBEsol, and corrected for its size", "program": "VASP 6.6.1, with our DFT code for the band gap and the permittivities, and pydefect 0.10.1 for the correction", "known_error": "Seventeen donors' levels were 0.19 eV from measured ones on average, but the six deeper than 0.1 eV were 0.4 off and the worst 1.7."}, "notes": ["Only the nearest neighbours are listed, so longer bonds may be left out.", "A shallow level's depth isn't the hybrid's own, since the model takes its mass and permittivity from the study in r²SCAN.", "The remaining notes are on the crystal's structure and ground state.", "Tm is calculated as trivalent, with its 4f electrons held in the core, so their moment and levels are left out. Its PAW file is pslibrary's, regenerated with an added f projector that was set by agreement with VASP.", "Tm's empty 4f level may really lie below the conduction band, and narrow the gap.", "The ground state's band edges weren't searched for again with spin–orbit coupling, so its gap with that may be too wide. The ground state's two gaps alone don't show whether spin–orbit coupling has inverted the bands.", "With spin–orbit coupling a gap in r²SCAN is usually too narrow, unless the bands are inverted, so it needn't be nearer the real one than the gap without.", "The ground state's values with spin–orbit coupling are our DFT code's without it, plus the changes that VASP finds in r²SCAN, since our DFT code can't add it with our PAW files that hold 4f electrons in the core."], "caution": "Some of these results are doubtful; see the notes after them.", "values": {"host_band_gap_eV": 0.62, "stable_charges": [1, 0], "transition_levels": [{"charges": "+1/0", "above_valence_band_eV": 0.62, "below_conduction_band_eV": 0.0, "kind": "shallow donor"}]}, "structure": {"cell": {"a": 6.511}, "sites": [["Tm", "4a", 0, 0, 0], ["Pt", "4c", 0.25, 0.25, 0.25], ["Sb", "4b", 0.5, 0.5, 0.5]], "relaxed_in": "r²SCAN", "starting_structure": "a calculated one from the Materials Project"}, "ground_state": {"method": "r²SCAN", "program": "our DFT code", "energy_above_hull_meV_per_atom": 0, "magnetic_order_without_4f_moments": "none"}, "notes_on_the_results": {"notes": ["Charges from +1 to −1 were calculated, in a supercell of 48 atoms whose images lie 11.3 Å apart. There, at one mean-value k-point, away from Γ, VASP relaxed ten defect structures with PBEsol, and then, with r²SCAN, the best at each charge that the defect held. A relaxation stops, often at its first step in the second functional, once it is predicted to gain under 4 meV more in the first or 8 meV in the second, and that gain is counted. One that runs out of steps may have up to 50 meV left. The size correction (after Kumagai and Oba) uses a static permittivity of 16.8, from our DFT code's perturbation theory with r²SCAN. That functional gives this crystal a direct gap of only 0.29 eV, so the permittivity is a rough one, from a coarse k-mesh that avoids the points of high symmetry.", "VASP then ran DD-RSH-CAM on two of the defect's structures and on the perfect cell, with the atoms held. Those are the states that were stable in r²SCAN or might become so, and the hybrid hasn't tested any other charge. The valence-band top is the perfect cell's highest level, moved by r²SCAN's step from its k-point to the true top, and the gap of 0.6 eV is DD-RSH-CAM's by our DFT code. These values leave out spin–orbit coupling, which narrows the ground state's gap by 0.23 eV. The 4f electrons of Tm are held in the core, so any band edge, level or trapping that they would bring is left out. DD-RSH-CAM's share of exact exchange falls from 100% at short range to 5% at long range, which is the inverse of the crystal's electronic permittivity, and is half way between at 0.4 Å. Where a band edge is made of d levels whose shell isn't full, DD-RSH-CAM's gap can be far too wide: by 1 to 3 eV in the monoxides from MnO to NiO (Liu et al., 2020, J. Phys.: Condens. Matter 32, 015502). In our tests it is 0.7 eV too wide in TiO₂, whose shell is empty, and in LiCoO₂, whose cobalt has no moment, it is 6.5 eV where HSE06 gives 4.2.", "As the Fermi level rises through the gap, the defect's charge goes from +1 to 0. (+1/0) is shallow: no deeper state of its electron was found, and a hydrogen-like model with a calculated band mass of 0.088 free-electron masses binds it by under 0.01 eV. No negative state was found to be stable in the gap.", "Counting from the valence-band top, the study from r²SCAN's energies, in HSE06's gap of 0.6 eV, has (+1/0) shallow, under 0.01 eV from the conduction-band bottom by a hydrogen-like model.", "At a charge of +1, it has 4 Pt at 2.92 Å and 6 Tm at 3.23 Å, where Sb had 4 Pt at 2.82 Å and 6 Tm at 3.26 Å.", "In DD-RSH-CAM some of the charge is in a band at a charge of 0, so that state is left out.", "This method can miss carriers that trap themselves on low-spin Co in its oxides, so it may miss one on Pt here, and a shallow level may in truth be deep. At a charge of −1 the extra electrons spread widely from each of the search's usual starting structures that settled in PBEsol, whose conduction band lies too low. So four distorted starting structures were relaxed again at a k-point where that band lies 0.47 eV higher. None gave a settled structure with those electrons localised in the gap. A DX centre isn't ruled out.", "These further numbers aren't settled. A state at a charge of 0 isn't counted, since some of the charge is in a band. If it is counted, then by DD-RSH-CAM's own states, at +1 and 0, (+1/0) lies 0.13 eV below the conduction-band bottom. The energy of so spread an electron depends on the cell. At its one k-point, the perfect crystal's lowest empty level lies 0.11 eV above the conduction-band bottom, and the electron gains up to 0.10 eV by exchange with itself.", "The remaining notes are on the crystal's structure and ground state.", "Without spin–orbit coupling, a narrow gap in r²SCAN of a compound of Sb, Te, Hg or Tl can be too wide as well as too narrow."]}, "run_times": {"this_property": ["Our DFT code, r²SCAN DFPT permittivity and Born charges with their ground state, 2 runs (3 atoms): 31 s (5×5×5 k-mesh) and 87 s (8×8×8 k-mesh, 10×10×10 non-uniform k-mesh for the field's response in a reduced basis) on 4 vCPUs (AMD EPYC).", "Our DFT code, RPA@r²SCAN dielectric matrix at one q-point with its ground state (3 atoms, 2×2×2 k-mesh, 619 empty bands, 150 eV screening cutoff): 6 s on 4 vCPUs (AMD EPYC).", "Our DFT code, DD-RSH-CAM single point (3 atoms, 6×6×6 k-mesh): 28 s on 16 vCPUs (Intel Xeon).", "Our DFT code, DD-RSH-CAM's screened stand-in single point with band energies (3 atoms, 6×6×6 k-mesh, bands at 2 k-points): 28 s on 16 vCPUs (AMD EPYC).", "Our DFT code, r²SCAN single point (3 atoms, 5×5×5 k-mesh): 4 s on 4 vCPUs (AMD EPYC).", "Our DFT code, HSE06 single point (3 atoms, 6×6×6 k-mesh): 12 s on 16 vCPUs (AMD EPYC).", "Our DFT code, HSE06 single point with band energies (3 atoms, 6×6×6 k-mesh, bands at 2 k-points): 25 s on 16 vCPUs (AMD EPYC).", "Our DFT code, r²SCAN single point with band energies (3 atoms, 7×7×7 k-mesh, bands at 4 k-points): 5 s on 4 vCPUs (AMD EPYC).", "Our DFT code, r²SCAN DFPT Γ-point phonons with their ground state (3 atoms, 5×5×5 k-mesh): 48 s on 4 vCPUs (AMD EPYC).", "pydefect, finite-size charge corrections, 10 runs: 2 to 3 s each on 4 vCPUs, summing to 22 s.", "Its runs, timed or not, include those on the perfect crystal, and the semilocal search for the defect's structures."]}}